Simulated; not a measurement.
{"formula": "Ni2CoSe4", "space_group": "Imma", "property": "band gap", "method": {"name": "HSE06, without phonons or spin–orbit coupling", "program": "dft", "known_error": "In our tests HSE06 closed several narrow gaps, of up to 0.3 eV, and an optical one of 0.75 eV. A zero can also be false where the real crystal has a lower symmetry."}, "notes": ["The calculation keeps the crystal's symmetry, so it could miss a gap that needs orbitals or charges to order, or atoms to pair."], "caution": "The crystal's structure or ground state is in some doubt; see the notes after the results.", "structure": {"cell": {"a": 6.943, "b": 7.022, "c": 9.865}, "sites": [["Ni", "4a", 0, 0, 0], ["Ni", "4e", 0, 0.25, 0.626], ["Co", "4c", 0.25, 0.25, 0.25], ["Se", "8h", 0, 0.0205, 0.2429], ["Se", "8i", 0.2345, 0.25, 0.0101]], "relaxed_in": "r²SCAN", "starting_structure": "a guess, made by putting other elements into another crystal's structure, and relaxing or resizing it with learned potentials"}, "values": {"band_gap_eV": 0.0}, "ground_state": {"method": "r²SCAN", "program": "dft", "energy_above_hull_meV_per_atom": 0, "band_gap_eV": 0.0, "magnetic_order": "none"}, "notes_on_the_results": {"notes": ["The remaining notes are on the crystal's structure and ground state.", "Learned potentials relaxed some other structures of this formula and put them higher, and DFT didn't calculate them, so one may still be lower."]}, "run_times": {"this_property": ["HSE06 single point with band energies (14 atoms, 4×4×4 k-mesh, bands at 2 k-points): 1.7 min on 16 vCPUs (Intel Xeon).", "HSE06 single point (14 atoms, 4×4×4 k-mesh): 63 s on 16 vCPUs (Intel Xeon).", "Together these used 43 vCPU-minutes."]}}